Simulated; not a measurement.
{"formula": "CaGeO3", "space_group": "P-1", "property": "point defect", "of": {"defect": "Cl on O's site", "site": ["O", "2i", 0.0905, 0.1015, 0.0964]}, "method": {"name": "HSE06 supercell at one k-point, with the atoms held where r²SCAN left them after a search in PBEsol, and corrected for its size", "program": "VASP 6.6.1, with our DFT code for the band gap and the permittivities, and pydefect 0.10.1 for the correction"}, "notes": ["Only the nearest neighbours are listed, so longer bonds may be left out.", "The remaining notes are on the crystal's structure and ground state.", "A crystal with this formula and space group has been made, but this one began from another, predicted structure, and needn't have the same arrangement of atoms.", "The gap in r²SCAN is typically 20 to 30% too narrow, by our tests."], "caution": "Some of these results are doubtful; see the notes after them.", "structure": {"cell": {"a": 6.835, "b": 6.846, "c": 9.399, "alpha": 84.84, "beta": 70.65, "gamma": 77.32}, "sites": [["Ca", "2i", 0.0652, 0.4325, 0.1678], ["Ca", "2i", 0.2436, 0.2746, 0.4924], ["Ca", "2i", 0.2821, 0.8932, 0.8681], ["Ge", "2i", 0.1505, 0.9091, 0.2162], ["Ge", "2i", 0.2781, 0.7748, 0.4965], ["Ge", "2i", 0.4786, 0.4427, 0.8093], ["O", "2i", 0.0288, 0.2451, 0.7408], ["O", "2i", 0.0905, 0.1015, 0.0964], ["O", "2i", 0.0947, 0.6247, 0.5651], ["O", "2i", 0.1984, 0.9793, 0.3776], ["O", "2i", 0.2246, 0.5455, 0.9171], ["O", "2i", 0.3617, 0.8837, 0.6165], ["O", "2i", 0.3737, 0.3717, 0.2286], ["O", "2i", 0.4096, 0.7788, 0.104], ["O", "2i", 0.4803, 0.358, 0.634]], "relaxed_in": "r²SCAN", "starting_structure": "a calculated one from the Alexandria database"}, "values": {"host_band_gap_eV": 5.22, "stable_charges": [1, -1], "transition_levels": [{"charges": "+1/-1", "above_valence_band_eV": 3.69, "below_conduction_band_eV": 1.53}]}, "ground_state": {"method": "r²SCAN", "program": "our DFT code", "energy_above_hull_meV_per_atom": 21, "magnetic_order": "none"}, "notes_on_the_results": {"notes": ["Charges from +1 to −1 were calculated, in a supercell of 90 atoms whose images lie 10.7 Å apart. There, at one mean-value k-point, away from Γ, VASP relaxed 13 defect structures with PBEsol, and then, with r²SCAN, the best at each charge that the defect held. A relaxation stops, often at its first step in the second functional, once it is predicted to gain under 4 meV more in the first or 8 meV in the second, and that gain is counted. One that runs out of steps may have up to 50 meV left. The size correction (after Kumagai and Oba) uses a static permittivity of 8.3 to 14.5 by axis. Of three sites it is on the one that is lowest at a charge of +1, by 0.01 and 0.82 eV in PBEsol. Its other charges were started only there, and on another site its levels may differ. Of the nine sites that O has, only three were calculated.", "VASP then ran HSE06 on three of the defect's structures and on the perfect cell, with the atoms held. Those are the states that were stable in r²SCAN or might become so, and the hybrid hasn't tested any other charge. The valence-band top is the perfect cell's highest level, moved by r²SCAN's step from its k-point to the true top, and the gap of 5.2 eV is HSE06's by our DFT code.", "As the Fermi level rises through the gap, the defect's charge goes from +1 to −1. (+1/−1) lies 3.69 eV above the valence-band top and 1.53 eV below the conduction-band bottom. It takes more than one electron at once (negative U), and there the charge 0 lies 0.49 eV higher.", "Counting from the valence-band top, the study from r²SCAN's energies, in the same gap, has (+1/−1) at 3.58 eV.", "At a charge of +1, it has 1 Ge at 2.18 Å and 3 Ca at 2.64 to 3.13 Å, where O had 1 Ge at 1.72 Å and 3 Ca at 2.38 to 2.49 Å, and lies 0.3 Å off the site. At a charge of −1, it has 3 Ca at 2.54 to 2.83 Å, 1 Ge at 2.66 Å and 5 O at 2.74 to 3.04 Å, where O had 1 Ge at 1.72 Å, 3 Ca at 2.38 to 2.49 Å and 1 O at 2.89 Å (of which 1 Ca is now 3.86 Å away and 1 Ge is now 3.19 Å away), and lies 1.8 Å off the site.", "HSE06 often makes so wide a gap too narrow, by a few tenths of an eV or, in the widest, by over 2 eV, so levels may lie further from one edge or both than is given, and one just inside the true gap may be missed.", "The remaining notes are on the crystal's structure and ground state.", "The crystal lies 21 meV per atom above another structure of this formula, one from the Materials Project in space group I4_1/a."], "on_the_method": {"known_error": "Twenty donors' levels were 0.13 eV from measured ones on average, but the eight deeper than 0.1 eV were 0.3 off and the worst 1.2."}}, "run_times": {"this_property": ["Our DFT code, r²SCAN single point (30 atoms, 24 k-points): 34 s on 4 vCPUs (Intel Xeon).", "Our DFT code, HSE06 single point with band energies (30 atoms, 18 k-points, bands at 3 k-points): 4.2 min on 16 vCPUs (Intel Xeon).", "Our DFT code, r²SCAN single point with band energies (30 atoms, 60 k-points, bands at 4 k-points): 9 s on 16 vCPUs (AMD EPYC).", "Our DFT code, r²SCAN DFPT Γ-point phonons, permittivity and Born charges with their ground state (30 atoms, 24 k-points, further k-points of its own for the field's response): 79 s on 16 vCPUs (AMD EPYC).", "pydefect, finite-size charge corrections, 14 runs: 2 to 4 s each on 4 vCPUs (AMD EPYC), summing to 35 s.", "Its runs, timed or not, include those on the perfect crystal, and the semilocal search for the defect's structures."]}}